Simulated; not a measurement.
{"formula": "Ge", "space_group": "Fd-3m", "property": "the elastic constants, and the bulk, shear and Young's moduli", "method": {"name": "small strains, starting from the crystal as relaxed in PBE+D3", "program": "our DFT code", "run_in": "PBE+D3", "as_run": ["Our DFT code strained the relaxed crystal, in PBE+D3."], "in_general": "The cell is strained slightly along each independent direction, its atoms are relaxed, and the elastic constants are read from the stresses, in the ground state's own method and magnetic order. The moduli are Hill's means for a dense polycrystal at 0 K. They say how a perfect crystal gives at first, and nothing of when it yields or breaks. Our DFT code, VASP or ABINIT gives the forces and stresses, and our own scripts fit the constants to them. Outside our DFT code they also relax the atoms, and they correct VASP's stress for its cutoff."}, "notes": ["Our DFT code strained the relaxed crystal, in PBE+D3."], "values": {"bulk_modulus_in_GPa": 63, "shear_modulus_in_GPa": 48, "Young's_modulus_in_GPa": 115}, "structure": {"origin_choice": 2, "cell": {"a": 5.7}, "sites": [["Ge", "8a", 0.125, 0.125, 0.125]], "relaxed_in": "PBE+D3", "starting_structure": "a measured one from the Crystallography Open Database"}, "notes_on_the_results": {"notes": ["Elastic constants in GPa (atoms relaxed under strains of about 2%): C₁₁ = 110, C₁₂ = 40.4, C₄₄ = 59.4.", "A polycrystal, by Hill's mean: bulk modulus 63.4 GPa, shear modulus 47.8 GPa, Young's modulus 115 GPa, Poisson's ratio 0.20."]}, "run_times": {"this_calculation": ["Our DFT code, PBE+D3 relaxation in a fixed cell for the elastic constants, 2 runs (2 atoms, 20×20×20 k-mesh): 6 s (3 steps) and 7 s (2 steps) on 16 vCPUs (AMD EPYC)."]}}